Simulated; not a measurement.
{"fragment": "CH3OH", "formula": "CH4O", "face": "Mo₃Si(110)", "about": "Part of a network of reactions for the thermal atomic layer deposition of Mo3Si on itself. The slab was cut from the crystal at rev-vdW-DF2's lattice (a = 4.891 Å), and is 6.7 Å thick, with its lowest 44% of atoms held and Si outermost. In rev-vdW-DF2 it had the lowest surface energy of 15 endings of 5 low-index faces that aren't polar, each in its smallest cell, at chemical potentials midway between those of the film's equilibria with its two neighbouring solids. In rev-vdW-DF2's tests of this slab with Cl, CO and an adatom, a finer k-mesh than the energies' moved an energy of adsorption by up to 0.008 eV (0.5%), a wider cell (where the site was the same) by 0.005 eV (0.3%), and more held layers by 0.05 eV (3.1%), where the percentages are of those energies' mean size.", "method": "Plane-wave PAW DFT. rev-vdW-DF2 made the structures and vibrations, from starts that learned potentials proposed, and r²SCAN+rVV10, optB88-vdW and RPBE are single points on those structures. optB88-vdW is close kin to rev-vdW-DF2, so their agreement shows little, and RPBE has no dispersion, so it binds large fragments too weakly. A star marks what is adsorbed. Each fragment is alone in its cell on a clean face, where a film that grows is crowded and rough. Energies are electronic, with no zero-point energy unless they say so. The slab is Mo48Si24, with its lowest 32 atoms held, in a cell of 1.35 nm² by 22.5 Å, with a dipole correction. Its k-mesh is 2×2 shifted for structures and 3×3 shifted for energies, which are extrapolated from a Gaussian smearing of 0.2 eV. Each energy had a search for lower electronic states. rev-vdW-DF2's also tested for a magnet, and the other methods have spin only where it found one. Free molecules and solids were relaxed in rev-vdW-DF2 too, in cells and meshes of their own, and each method has one cutoff for them and the slab. Atoms count as bonded within 1.22 times the sum of their covalent radii plus 0.1 Å, and hollows of different stacking aren't told apart. Wavenumbers are with the slab held still, so by the reduced mass the stretch of a bond to one of its atoms is too low, by up to about half where that atom is much the lighter.", "search": "The learned potential PET-MAD relaxed 40 starts, which were made by docking it at random sites. It then tried 16 changes to the lowest. Another learned potential relaxed 96 more starts. DFT relaxed 5 of the proposed structures.", "known_errors": ["Against 9 binding energies of H, O and small molecules on Ru, Rh and Ir, derived from measurements, the mean absolute error was 0.33 eV (29% of the mean size) in rev-vdW-DF2, 0.49 (43%) in r²SCAN+rVV10, 0.33 (29%) in optB88-vdW and 0.29 (25%) in RPBE. In rev-vdW-DF2, all of them were too strong. RPBE's error is mostly that of NH₃ and two alkanes, which it binds too weakly or not at all. In rev-vdW-DF2, 7 differences between them of over 0.2 eV (0.61 on average) were 25% off, and 100% had the right sign. So rev-vdW-DF2 missed our pass mark (0.2 eV and 25%, with differences under 50% off and 85% right in sign). Trends between faces are barely tested. No measured case had a halogen, a precursor or a large ligand, or was on Mo or a compound.", "A random 75 early fragments were searched again, about three times as hard and from another seed. In rev-vdW-DF2 that found a state over 0.1 eV lower (3% of a mean formation energy) in 6 of them, by at most 0.8 eV. The larger ones among them had had about 50 to 65 starts on PET-MAD, where later ones have 112."], "adsorption_energy_eV": {"reaction": "CH3OH(g) → CH3OH*", "rev-vdW-DF2": -0.75, "r²SCAN+rVV10": -0.84, "optB88-vdW": -0.78, "RPBE": -0.15, "range": "0.69 eV, 110% of their mean size (0.09 eV without RPBE)", "signs": "agree"}, "formation_energy_eV": {"reaction": "CH4(g) + H2O(g) → CH3OH* + H2(g)", "rev-vdW-DF2": 0.43, "r²SCAN+rVV10": 0.44, "optB88-vdW": 0.37, "RPBE": 1.14, "range": "0.77 eV, 129% of their mean size (0.07 eV without RPBE)", "signs": "agree"}, "desorption": {"about": "Whole, by detailed balance with an ideal gas, assuming that every collision sticks with no barrier, on 15 sites a nm². It may react sooner. The adsorbate's atoms vibrate harmonically on a rigid slab, with imaginary modes and those under 50 cm⁻¹ raised to that, which understates the entropy of what is loosely bound.", "°C": [200, 300, 400], "rev-vdW-DF2_zero_point_change_on_adsorbing_eV": 0.06, "free_energy_of_adsorption_at_10_Pa_eV": {"rev-vdW-DF2": [0.48, 0.72, 0.95], "r²SCAN+rVV10": [0.38, 0.62, 0.86], "optB88-vdW": [0.45, 0.69, 0.93]}, "log10_rate_constant_per_s": {"rev-vdW-DF2": [9.2, 10.4, 11.2], "r²SCAN+rVV10": [8.2, 9.6, 10.5], "optB88-vdW": [8.9, 10.2, 11.0], "range": [1.0, 0.8, 0.7]}, "unbound_at_this_structure_or_too_weakly_bound_for_a_rate_in": ["RPBE"]}, "in_rev-vdW-DF2": {"bonded": "O to 1 Mo", "bonds_to_the_slab_Å": {"O5–Mo(s)": [2.33]}, "own_bonds_Å": {"C1–H2": 1.1, "C1–H3": 1.1, "C1–H4": 1.1, "C1–O5": 1.45, "O5–H6": 0.98}, "bader_charge_e": -0.0, "bader_charges_e": {"C1": 0.44, "H2": 0.04, "H3": 0.03, "H4": 0.03, "O5": -1.09, "H6": 0.56}, "work_function_eV": {"clean": 4.7, "with_it": 4.19}, "d_band_centre_of_the_bonded_atoms_when_clean_eV": -0.28, "largest_move_of_a_slab_atom_Å": 0.13, "wavenumbers_cm-1": "68 91 124 171 185 272 498 958 1039 1130 1294 1409 1430 1440 2934 3011 3046 3562", "poses_and_their_eV_above_it_on_the_structures_mesh": [["O to 1 Mo", 0.0], ["O to 1 Mo", 0.04], ["O to 1 Mo", 0.06], ["O to 1 Si", 0.19]], "structure_Å": "C1 0.00 0.00 2.60; H2 -0.40 0.98 2.32; H3 -0.14 -0.17 3.67; H4 1.07 -0.05 2.33; O5 -0.77 -0.98 1.86; H6 -0.45 -1.88 2.08; Mo(s) -0.79 -0.99 -0.47"}, "run_times": ["a search for a fragment's poses with the learned potential PET-MAD (78 atoms): 254 s on 16 vCPUs (AMD EPYC).", "relaxations with a learned potential, and not DFT (78 atoms): 15 s on one shared H100.", "rev-vdW-DF2 relaxation of a slab, 6 runs (72 to 78 atoms): 31 to 236 s each on 16 vCPUs (AMD EPYC, Intel Xeon).", "rev-vdW-DF2 single point on a slab, with a search for lower electronic states, 3 runs (72 to 78 atoms): 19 to 378 s each on 16 vCPUs (AMD EPYC).", "r²SCAN+rVV10 single point on a slab, with a search for lower electronic states, 2 runs (72 to 78 atoms): 95 to 197 s each on 16 vCPUs (AMD EPYC).", "optB88-vdW single point on a slab, with a search for lower electronic states, 2 runs (72 to 78 atoms): 30 to 78 s each on 16 vCPUs (AMD EPYC).", "RPBE single point on a slab, with a search for lower electronic states, 2 runs (72 to 78 atoms): 39 to 54 s each on 16 vCPUs (AMD EPYC).", "rev-vdW-DF2 force constants of an adsorbate by finite differences in the DFT code (78 atoms): 788 s on 16 vCPUs (AMD EPYC)."]}